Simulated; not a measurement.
{"material": "anatase TiO₂ with 4 Te for Ti in 8 formula units, with its cations in a quasi-random order, stress-free", "wanted": "its permittivity, soft modes and gap, as a capacitor's dielectric", "series": ["anatase TiO₂ with 4 M for Ti in 8 formula units, with its cations in a quasi-random order, stress-free: M changes", "anatase TiO₂ with n times 1 Te for Ti, with its cations in a quasi-random order, stress-free: the share changes"], "method": "Plane-wave PAW DFT in VASP 6.6.1 (a patched build, r10), at 0 K and without spin, in a neutral periodic cell, Ti₄Te₄O₁₆. It has a cutoff of 600 eV, mostly the GW potentials, a correction for Pulay stress, and 8 k-points, moved a quarter of a step off Γ. Its cations' order is the one in that cell whose pair correlations are nearest to a random alloy's. The learned potential PET-MAD searched for distortions from 34 shaken starts, and PBEsol relaxed its lowest minimum. As the cell repeats, its added Te atoms form endless sheets of sites under 4 Å apart. Each functional relaxed the atoms and the lattice itself, and went on downhill wherever a vibration at Γ was unstable, alone or with a strain, whose stiffness was taken from the learned potential. So only distortions with this cell's period were tried. Force constants are by central differences: along all 69 directions in PBEsol, and along the soft and polar ones (20 in r²SCAN+rVV10 and 22 in the LDA) in the others, with PBEsol's between the rest. Optical permittivities and Born charges are by perturbation theory, which VASP doesn't have for meta-GGAs. So each permittivity that is labelled r²SCAN+rVV10 has that functional's structure and forces, but PBEsol's optical part and Born charges on that structure. For fields of 1 MV/cm, the atoms are relaxed at fixed strain under the field's forces on their zero-field Born charges, with the symmetry that the field leaves. Gaps are on a finer mesh through Γ. A hybrid's is for the r²SCAN+rVV10 structure, as PBEsol's gap there plus the hybrid's change from it on a coarse mesh. The dielectric-dependent hybrid is PBE0 with its share of exact exchange set to 1 over PBEsol's mean optical permittivity there.", "definitions": "Permittivities are relative and at fixed strain, for one domain with classical ions at 0 K, and have no part from moving walls, hopping defects or carriers. a, b and c are the conventional axes of the ideal anatase structure, as this cell deforms them. Where it shears them, values along a, b and c are along the three perpendicular directions that lie nearest to them. A mean is a third of the trace. A numerical range is for every force constant being 0.1 eV/Å² stiffer or softer, and a permittivity is given as over a value where a direction that carries a dipole is too flat to resolve. The permittivity between two fields is the change in electric displacement over the change in field, each applied to the relaxed cell. An axis's soft mode is the lowest transverse vibration that gives at least a tenth of the ions' permittivity along it, or else the one that gives most. Where several give about a tenth, a slight change in the forces can change which that is. A negative frequency is an imaginary one. A polar distortion is one that allows a polarisation which the ions on their ideal sites wouldn't, and may be only a dopant's off-centring. Shifts are from the nearest ideal sites, less the anions' mean shift. Their polarisation has no part from the electrons, and includes that of the atoms that move around a dopant or vacancy, which isn't ferroelectricity. Space groups hold within 0.012 Å, and coordinations are Hoppe's effective ones. A cell's framework is the bonds of the cations on Ti's sites, up to 1.3 times each one's mean length. The cell counts as its phase while it keeps most of the ideal framework's bonds, gains few others, and keeps roughly its shape, so it may be tilted, distorted, or rebuilt around a dopant.", "known_errors": ["Against measurements, where the first method is judged by marks that were set beforehand. In these checks alone, a cell with any polar distortion counts as having a 1/ε of 0, since none of the measured crystals is ferroelectric.", "1/ε of rutile, anatase, SnO₂ and GeO₂ at room temperature, in r²SCAN+rVV10, PBEsol and the LDA: 7 values are off by a mean 27%, 31% and 21%, or with signs −23%, −31% and −19% (mark 20%). That misses.", "1/ε of rutile, titanates and BaZrO₃ under 50 K, in r²SCAN+rVV10, PBEsol and the LDA: 6 values are off by a mean 32%, 49% and 31%, or with signs −27%, −49% and −2.7% (mark 20%). That misses.", "1/ε between undoped oxides or their axes, in r²SCAN+rVV10, PBEsol and the LDA: 20 changes are off by 23%, 24% and 26% of their mean size (mark 50%); the sign is right in 20, 20 and 20 of 20 (mark 80%). That passes. Scored again afterwards, with each polar cell's own permittivity: 20 changes are off by 24%, 26% and 26% of their mean size; the sign is right in 20, 19 and 20 of 20.", "1/ε with doping or alloying, in rutile, perovskites and MgO, where Al in rutile has only a sign, in r²SCAN+rVV10, PBEsol and the LDA: 7 changes are off by 132%, 122% and 136% of their mean size (mark 50%); the sign is right in 8, 5 and 7 of 10 (mark 80%). That misses. Scored again afterwards, with each polar cell's own permittivity: 7 changes are off by 62%, 72% and 63% of their mean size; the sign is right in 8, 6 and 7 of 10.", "SrTiO₃'s permittivity between ±1 MV/cm at room temperature, from a fit that is probably extrapolated, and which of two directions in rutile a field lowers more, in r²SCAN+rVV10, PBEsol and the LDA: 1 value is off by 39%, 54% and 17%, or with signs 39%, 54% and 17% (mark 30%); the sign is right in 1, 1 and 1 of 1 (mark 100%). That misses.", "Undoped oxides' soft modes at room temperature, in r²SCAN+rVV10, PBEsol and the LDA: 11 values are off by a mean 17%, 27% and 15%, or with signs −14%, −27% and −9% (mark 15%). That misses.", "Undoped oxides' lattice constants at room temperature, in r²SCAN+rVV10, PBEsol and the LDA: 12 values are off by a mean 0.2%, 0.3% and 1.2%, or with signs −0.2%, −0.3% and −1.2% (mark 0.5%). That passes.", "Undoped oxides' optical permittivity, which for the first method is PBEsol's on its structure, in r²SCAN+rVV10, PBEsol and the LDA: 7 values are off by a mean 15%, 16% and 15%, or with signs 15%, 16% and 15% (mark 10%). That misses.", "Undoped oxides' gaps, mostly optical ones, in HSE06, the dielectric-dependent hybrid, r²SCAN+rVV10, PBEsol and the LDA: 18 values are off by a mean 8%, 6%, 29%, 42% and 40%, or with signs −2.6%, 3.0%, −29%, −42% and −40% (mark 10%); 11 changes are off by 38%, 20%, 38%, 48% and 43% of their mean size (mark 50%); the sign is right in 10, 11, 10, 9 and 10 of 11 (mark 80%). That passes.", "A ferroelectric cell's permittivity is that of one frozen domain. So a dopant or strain that makes it more polar can lower it here, and yet raise it at room temperature, by bringing the Curie point nearer. No such permittivity has a check against measurements.", "A finer k-mesh moved a soft mode's force constant by up to 0.1 eV/Å² in rutile, anatase and SrTiO₃, which is about 3% of a permittivity of 100, and 30% of one of 1,000. Equivalent axes can differ by as much. Four cases were repeated whole on finer meshes, which moved their gaps by under 1%.", "In the first 63 repeats in Quantum ESPRESSO, with other potentials, PBEsol's 1/ε differed by a median 3%. Soft crystals differed more: KTaO₃'s permittivity was about 330 here and 2,500 there, and BaO's 109 and 75.", "A doped cell is one arrangement, and not an average over them. So the arrangement, and the cell's shape, can decide the sign of a change, and of a trend with the share.", "The learned potential slightly favours polar forms. Of the first 135 cells that were searched again from another seed, two ended lower, by 1 and 4 meV per formula unit. "], "doubts": ["Some of these results are doubtful; see the notes after them."], "static_permittivity_along_a_b_c": {"r²SCAN+rVV10": [28.2, 27.6, 35.7], "PBEsol": [29.4, 27.6, 37.7], "LDA": [41.1, 29.1, 36.7]}, "mean_static_permittivity": {"r²SCAN+rVV10": 30.5, "PBEsol": 31.6, "LDA": 35.6}, "principal_static_permittivities": {"r²SCAN+rVV10": [21.1, 25.4, 45.1], "PBEsol": [22.4, 26.0, 46.3], "LDA": [25.8, 31.0, 50.1]}, "optical_permittivity_along_a_b_c": {"PBEsol on the r²SCAN+rVV10 structure": [5.44, 5.82, 5.8], "PBEsol": [5.62, 5.96, 5.9], "LDA": [5.91, 6.27, 6.16]}, "along c (the most polarisable axis in PBEsol)": {"static_permittivity's_numerical_range": {"r²SCAN+rVV10": [34.1, 37.9], "PBEsol": [36.3, 39.6], "LDA": [35.4, 41.2]}, "permittivity_between_fields_of_±1_MV_per_cm": {"r²SCAN+rVV10": 36.4, "PBEsol": 37.8, "LDA": 37.0}, "polarisation_gained_in_each_field_uC_per_cm2": {"r²SCAN+rVV10": [3.33, 2.94], "PBEsol": [3.4, 3.12], "LDA": [3.26, 3.1]}, "energy_stored_in_each_field_J_per_cm3": {"r²SCAN+rVV10": [1.72, 1.44], "PBEsol": [1.74, 1.52], "LDA": [1.65, 1.55]}}, "soft_mode_along_a_b_c_per_cm": {"r²SCAN+rVV10": [105, 62, 62], "PBEsol": [103, 71, 65], "LDA": [107, 78, 107]}, "its_share_of_the_ions'_permittivity": {"r²SCAN+rVV10": [0.15, 0.16, 0.35], "PBEsol": [0.16, 0.14, 0.17], "LDA": [0.17, 0.13, 0.2]}, "the_cell's_lowest_and_highest_optical_vibration_per_cm": {"PBEsol": [40, 864]}, "gap_eV": {"r²SCAN+rVV10": 2.74, "PBEsol": 2.3, "LDA": 2.11, "HSE06": 3.83, "dielectric-dependent hybrid": 3.92}, "dielectric-dependent_hybrid's_share_of_exact_exchange": 0.176, "space_group": {"r²SCAN+rVV10": "P1, with a polar distortion", "PBEsol": "P1, with a polar distortion", "LDA": "P1, with a polar distortion"}, "a_b_c_A": {"r²SCAN+rVV10": [3.938, 3.632, 11.572], "PBEsol": [3.945, 3.636, 11.572], "LDA": [3.875, 3.593, 11.385]}, "angles_deg": {"r²SCAN+rVV10": [94.0, 97.9, 89.4], "PBEsol": [94.1, 97.5, 89.4], "LDA": [94.0, 97.9, 89.5]}, "volume_per_formula_unit_A3": {"r²SCAN+rVV10": 40.89, "PBEsol": 41.04, "LDA": 39.16}, "mean_polar_shift_of_Ti_along_a_b_c_A": {"r²SCAN+rVV10": [-0.08, 0.33, 0.251], "PBEsol": [-0.072, 0.321, 0.239], "LDA": [-0.112, 0.322, 0.229]}, "polarisation_of_the_ions'_shifts_by_formal_charges_uC_per_cm2": {"r²SCAN+rVV10": 28.7, "PBEsol": 28.6, "LDA": 31.1}, "what_explains_them_in_r²SCAN+rVV10": {"by_element": {"Te": {"mean_bond_A": 1.93, "shortest_bond_A": 1.859, "coordination": 3.3, "largest_shift_A": 1.11, "mean_PBEsol_born_charge_along_a_b_c_e": [4.01, 4.99, 5.26]}, "Ti": {"mean_bond_A": 1.916, "shortest_bond_A": 1.765, "coordination": 5.1, "largest_shift_A": 0.92, "mean_PBEsol_born_charge_along_a_b_c_e": [5.79, 5.94, 5.54]}, "O": {"largest_shift_A": 1.63, "mean_PBEsol_born_charge_along_a_b_c_e": [-2.45, -2.73, -2.7]}}, "framework's_bonds": {"ideal": 48, "lost": 11, "new": 1}, "valence_edge": {"over_the_mean_potential_at_the_oxygen_cores_eV": 123.0, "elements'_shares": {"O": 0.87, "Te": 0.11}}, "conduction_edge": {"over_the_mean_potential_at_the_oxygen_cores_eV": 125.74, "elements'_shares": {"Ti": 0.93, "O": 0.06}}}, "changes": {"from": "anatase TiO₂, stress-free", "1000 over the mean static permittivity": {"r²SCAN+rVV10": 11.8, "PBEsol": 12.4, "LDA": 5.7, "methods_agree_on_the_sign": "yes"}, "the permittivity between fields of ±1 MV/cm along the most polarisable axis": {"r²SCAN+rVV10": -20.9, "PBEsol": -24.8, "LDA": -16.1, "methods_agree_on_the_sign": "yes"}, "the gap, in eV": {"r²SCAN+rVV10": 0.19, "PBEsol": 0.16, "LDA": 0.0, "HSE06": 0.14, "dielectric-dependent hybrid": 0.42, "methods_agree_on_the_sign": "too close to tell"}}, "r²SCAN+rVV10_structure": {"cell_A": [[3.944, 3.646, -0.432], [3.911, -3.614, -0.154], [0.736, 0.352, -11.543]], "fractional_positions": {"Te": "0.9392 0.6400 0.4387; 0.4749 0.1682 0.5437; 0.1815 0.2212 0.2278; 0.3072 0.7397 0.7749", "Ti": "0.0369 0.9204 0.0172; 0.8982 0.2421 0.7218; 0.6553 0.7089 0.1985; 0.5523 0.3995 0.9939", "O": "0.7398 0.5105 0.3348; 0.1683 0.4663 0.7218; 0.0200 0.9696 0.8330; 0.4339 0.9667 0.2522; 0.2870 0.1344 0.0325; 0.1763 0.3186 0.3898; 0.6529 0.0638 0.6721; 0.9778 0.8284 0.1791; 0.1858 0.0069 0.6182; 0.2593 0.6395 0.9421; 0.6761 0.4005 0.8330; 0.8265 0.4596 0.5758; 0.7267 0.6782 0.0360; 0.6178 0.8856 0.4627; 0.7878 0.1711 0.0300; 0.4185 0.4604 0.1703"}}, "notes_on_the_results": {"doubts": ["The anatase cell is partly rebuilt, since its framework has 1 bond that the ideal phase lacks.", "The functionals end in different forms of the anatase cell, whose framework's bonds number 38 in r²SCAN+rVV10, 39 in PBEsol and 42 in the LDA.", "In r²SCAN+rVV10, PBEsol and the LDA the cell is polar, so its permittivity may be a frozen ferroelectric's, and far from that at room temperature."]}, "run_times": ["a search with the learned potential PET-MAD (24 atoms): 150 s on 16 vCPUs (Intel Xeon).", "PBEsol relaxation in VASP, 2 runs (24 atoms): 149 to 239 s each on 16 vCPUs (Intel Xeon).", "PBEsol forces on displaced atoms in VASP, 6 runs (24 atoms): 867 to 1,641 s each on 16 vCPUs (AMD EPYC, Intel Xeon).", "r²SCAN+rVV10 relaxation in VASP (24 atoms): 1,157 s on 16 vCPUs (Intel Xeon).", "PBEsol permittivity and Born charges by perturbation theory in VASP, 2 runs (24 atoms): 651 to 1,475 s each on 16 vCPUs (AMD EPYC).", "r²SCAN+rVV10 forces on displaced atoms in VASP, 5 runs (24 atoms): 872 to 1,454 s each on 16 vCPUs (AMD EPYC).", "r²SCAN+rVV10 relaxation under constant forces in VASP, 2 runs (24 atoms): 808 to 917 s each on 16 vCPUs (AMD EPYC).", "r²SCAN+rVV10 levels on a fine mesh in VASP (24 atoms): 446 s on 16 vCPUs (AMD EPYC).", "PBEsol relaxation under constant forces in VASP, 2 runs (24 atoms): 152 to 188 s each on 16 vCPUs (AMD EPYC).", "PBEsol levels on a fine mesh in VASP, 2 runs (24 atoms): 203 to 322 s each on 16 vCPUs (AMD EPYC).", "LDA relaxation in VASP (24 atoms): 323 s on 16 vCPUs (AMD EPYC).", "LDA forces on displaced atoms in VASP, 3 runs (24 atoms): 503 to 809 s each on 16 vCPUs (AMD EPYC, Intel Xeon).", "LDA permittivity and Born charges by perturbation theory in VASP (24 atoms): 975 s on 16 vCPUs (Intel Xeon).", "LDA relaxation under constant forces in VASP, 2 runs (24 atoms): 191 to 206 s each on 16 vCPUs (AMD EPYC).", "LDA levels on a fine mesh in VASP (24 atoms): 249 s on 16 vCPUs (AMD EPYC).", "HSE06 single point in VASP (24 atoms): 1,103 s on 32 vCPUs (AMD EPYC).", "dielectric-dependent hybrid single point in VASP (24 atoms): 971 s on 32 vCPUs (AMD EPYC)."]}